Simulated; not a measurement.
{"formula": "InSb2Te", "space_group": "C2/m", "property": "orbital make-up of the electronic states", "method": {"name": "r²SCAN+rVV10, with Löwdin's projections of the states", "program": "our DFT code", "known_error": "In our tests on 61 crystals, our DFT code and VASP agreed within 0.05 eV on a centre and 1 point on a share nine times in ten, but another choice of orbitals often changes a share by 10 to 60% of itself, and typically moves a centre by 0.1 eV, or by 0.3 for an early metal's d and 0.7 for a metal's p."}, "notes": ["Our DFT code projects the states on free atoms' orbitals, made orthogonal by Löwdin's method, and our own script averages over energy, so counts and shares are approximate.", "A shell's centre is the mean energy of the middle 80% of its filled states, over all its element's atoms, and its marks are the means around their 10% and 90% points. Its count includes its share of the bonds, so a formally empty shell has one too.", "Energies are from the Fermi level, and states are counted down to −17 eV. A shell may have gaps between its marks, so its centre is a mean and needn't be a level. Weight in a distant band can pull a mark far out, and the centre too.", "Densities of states are of both spins, and are converged to about 5%, except beside narrow peaks and in dips. Those at the Fermi level are averaged over about 0.1 eV, so beside a steep edge they take in its tail.", "The rest of the states lies in shells that aren't named, such as most elements' outer s, or in no orbital, as between the atoms.", "These states are calculated without spin–orbit coupling, which would split In 5p, Sb 5p and Te 5p."], "structure": {"cell": {"a": 12.86, "b": 4.335, "c": 4.453, "beta": 107.43}, "sites": [["In", "2a", 0, 0, 0], ["Sb", "4i", 0.2428, 0, 0.2114], ["Te", "2d", 0, 0.5, 0.5]], "relaxed_in": "r²SCAN+rVV10", "starting_structure": "a calculated one from the Alexandria database"}, "values": {"filled_shells": {"In 5s": {"electrons_per_atom": 1.4, "centre_eV": -5.09, "lower_mark_eV": -9.4, "upper_mark_eV": -1.1}, "In 5p": {"electrons_per_atom": 1.7, "centre_eV": null, "lower_mark_eV": null, "upper_mark_eV": -0.9}, "Sb 5s": {"electrons_per_atom": 1.7, "centre_eV": -9.25, "lower_mark_eV": -11.8, "upper_mark_eV": -4.0}, "Sb 5p": {"electrons_per_atom": 3.2, "centre_eV": -3.16, "lower_mark_eV": null, "upper_mark_eV": -1.0}, "Te 5s": {"electrons_per_atom": 1.8, "centre_eV": -11.46, "lower_mark_eV": -12.5, "upper_mark_eV": -6.9}, "Te 5p": {"electrons_per_atom": 4.2, "centre_eV": -3.11, "lower_mark_eV": -6.0, "upper_mark_eV": -0.9}}, "states_at_the_fermi_level_per_eV_per_atom": 0.36, "mean_states_per_eV_per_atom_in_ranges_from_the_fermi_level": {"−1.5 to 0 eV": 0.46, "−0.3 to 0 eV": 0.38, "0 to 0.3 eV": 0.37, "0 to 1.5 eV": 0.41}, "shares_at_the_fermi_level_percent": {"Sb 5p": 35, "Te 5p": 31, "In 5p": 12, "In 5s": 11, "Sb 5s": 7, "Te 5s": 1, "the rest": 3}, "states_at_the_fermi_level_per_eV_per_atom_of_its_element": {"In 5s": 0.15, "In 5p": 0.18, "Sb 5s": 0.047, "Sb 5p": 0.25, "Te 5s": 0.017, "Te 5p": 0.45}}, "ground_state": {"method": "r²SCAN+rVV10", "program": "our DFT code", "energy_above_hull_meV_per_atom": 90, "magnetic_order": "none"}, "notes_on_the_results": {"notes": ["Part of In 5p lies far down, among the s bands, which pull its lower mark down to −11.9 eV, and can pull its centre too, which comes out at −4.73 eV, so neither is given as a value.", "Part of Sb 5p lies far down, among the s bands, which pull its lower mark down to −7.6 eV, so that isn't given as a value.", "Within 1.5 eV of the Fermi level the density of states, per eV and atom and averaged over about 0.1 eV, is highest (0.70) at the lower end of that range. Within 1.5 eV of the Fermi level it is lowest (0.34) at −0.45 eV."]}, "run_times": {"this_property": ["Our DFT code, r²SCAN+rVV10 single point with density of states (4 atoms, 9×9×9 k-mesh, 16×16×16 k-mesh for the density of states): 30 s on 16 vCPUs (AMD EPYC)."]}}